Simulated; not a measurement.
{"formula": "Rh4Ge3Si", "space_group": "Pm", "property": "plasma frequency and Fermi velocity", "method": {"name": "r²SCAN", "program": "The DFT code and BoltzTraP2 26.3.1", "known_error": "In our tests on 28 metals, its plasma frequencies missed the measured ones by 13% in the median and were mostly too high, most of all in the magnets Fe and FeSn, at 1.7 and 2.6 times the measured."}, "notes": ["BoltzTraP2 interpolated the bands from 1197 irreducible k-points. The sums over the Fermi surface are at 300 K, without spin–orbit coupling. The plasma frequency is Drude's, unscreened. All electrons are taken to have one mean free path λ, which isn't calculated. Correlations that make electrons heavier are left out."], "values": {"plasma_frequency_eV": 3.47, "rms_fermi_velocity_1e5_m_per_s": 3.88, "resistivity_times_mean_free_path_1e-16_ohm_m2": 16.8, "lowest_plasma_frequency_eV": 1.97, "highest_plasma_frequency_eV": 4.92, "resistivity_times_mean_free_path_along_best_axis_1e-16_ohm_m2": 8.86, "resistivity_times_mean_free_path_along_worst_axis_1e-16_ohm_m2": 43.1}, "structure": {"cell": {"a": 5.638, "b": 3.245, "c": 6.436, "beta": 89.89}, "sites": [["Rh", "1a", 0, 0, 0], ["Rh", "1a", 0.4904, 0, 0.0902], ["Rh", "1b", 0.0046, 0.5, 0.583], ["Rh", "1b", 0.4986, 0.5, 0.4854], ["Ge", "1a", 0.3092, 0, 0.7262], ["Ge", "1a", 0.811, 0, 0.3508], ["Ge", "1b", 0.6908, 0.5, 0.8515], ["Si", "1b", 0.19, 0.5, 0.226]], "relaxed_in": "r²SCAN", "starting_structure": "a calculated one from the Open Quantum Materials Database"}, "ground_state": {"method": "r²SCAN", "program": "dft", "energy_above_hull_meV_per_atom": 10, "magnetic_order": "none"}, "notes_on_the_results": {"notes": ["The plasma frequency is 4.92 eV along b, 2.82 at 3° from the normal to the ab plane and 1.97 at 3° from a, with a root mean square of 3.47. On their own k-mesh, these sums have 0.45 states per eV and atom at the Fermi level.", "The resistivity times λ is 8.86 × 10⁻¹⁶ Ω m² along b, 23.6 along c and 43.1 along a, with a harmonic mean of 16.8."]}, "run_times": {"this_property": ["r²SCAN single point with band energies, 5 runs (8 atoms, 360 k-points): from 15 s (bands at 320 k-points) to 34 s (bands at 1,197 k-points) on 16 vCPUs (AMD EPYC), summing to 1.7 min.", "BoltzTraP2, band interpolation and Boltzmann transport, 3 runs (8 atoms, 6 bands): from 5 s (168 irreducible k-points) to 14 s (1,197 irreducible k-points) on 4 vCPUs (AMD EPYC), summing to 26 s.", "Together these used 29 vCPU-minutes."]}}